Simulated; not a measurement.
{"formula": "EuIr2B2", "space_group": "Fddd", "property": "plasma frequency and Fermi velocity", "method": {"name": "r²SCAN", "program": "The DFT code and BoltzTraP2 26.3.1", "known_error": "In our tests on 28 metals, its plasma frequencies missed the measured ones by 13% in the median and were mostly too high, most of all in the magnets Fe and FeSn, at 1.7 and 2.6 times the measured."}, "notes": ["BoltzTraP2 interpolated the bands from 636 irreducible k-points. The sums over the Fermi surface are at 300 K, without spin–orbit coupling. The plasma frequency is Drude's, unscreened. All electrons are taken to have one mean free path λ, which isn't calculated. Correlations that make electrons heavier are left out.", "These are the figures of the magnetic order that is given, and can change much with that order.", "The remaining notes are on the crystal's structure and ground state.", "r²SCAN puts Eu's filled 4f levels too high, which narrows the gap of a compound of divalent Eu or closes it, and its volume can be 5% too small. It also binds trivalent Eu too weakly, by about 0.6 eV for each Eu atom beyond its usual error, in our test against measurement.", "r²SCAN can choose the wrong magnetic order in a metal."], "caution": "The crystal's structure or ground state is in some doubt; see the notes after the results.", "structure": {"origin_choice": 2, "cell": {"a": 6.041, "b": 9.346, "c": 10.639}, "sites": [["Eu", "8a", 0.125, 0.125, 0.125], ["Ir", "16g", 0.125, 0.125, 0.4941], ["B", "16f", 0.125, 0.4483, 0.125]], "relaxed_in": "r²SCAN", "starting_structure": "a measured one from the Crystallography Open Database"}, "values": {"plasma_frequency_eV": 2.46, "rms_fermi_velocity_1e5_m_per_s": 3.38, "resistivity_times_mean_free_path_1e-16_ohm_m2": 31.1, "lowest_plasma_frequency_eV": 2.0, "highest_plasma_frequency_eV": 2.74, "resistivity_times_mean_free_path_along_best_axis_1e-16_ohm_m2": 24.3, "resistivity_times_mean_free_path_along_worst_axis_1e-16_ohm_m2": 45.0, "spin_polarisation_of_current_percent": 17}, "ground_state": {"method": "r²SCAN", "program": "dft", "energy_above_hull_meV_per_atom": 0, "magnetic_order": "ferromagnetic"}, "notes_on_the_results": {"notes": ["The plasma frequency is 2.74 eV along b, 2.59 along a and 2.00 along c, with a root mean square of 2.46.", "The resistivity times λ is 24.3 × 10⁻¹⁶ Ω m² along b, 30.2 along a and 45.0 along c, with a harmonic mean of 31.1.", "The mean plasma frequency is 1.89 eV for the majority spin and 1.58 eV for the minority spin, which add in squares. In these sums the two spins have 0.24 and 0.07 states per eV and atom, with root-mean-square velocities of 2.92 and 4.70 × 10⁵ m/s. With one relaxation time, the current's spin polarisation is 17%, in favour of the majority spin.", "The remaining notes are on the crystal's structure and ground state.", "Spin–orbit coupling takes the ground state's density of states at the Fermi level from 0.36 to 0.61 per eV per atom. So large a change may come from a sharp peak, and is then unreliable."]}, "run_times": {"this_property": ["r²SCAN single point with band energies, 6 runs (10 atoms, 576 k-points, spin-polarised): from 22 s (bands at 99 k-points) to 29 s (bands at 318 k-points) on 16 vCPUs (AMD EPYC), summing to 2.7 min.", "BoltzTraP2, band interpolation and Boltzmann transport, 3 runs (10 atoms, 20 bands): from 19 s (99 irreducible k-points) to 20 s (240 irreducible k-points) on 4 vCPUs (AMD EPYC), summing to 58 s.", "Together these used 47 vCPU-minutes."]}}